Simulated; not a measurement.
{"formula": "HfGe2O6", "space_group": "C2/c", "property": "spin–orbit splittings at the band edges", "method": {"name": "r²SCAN with spin–orbit coupling", "program": "dft", "known_error": "In our tests on 11 semiconductors with no atom heavier than tellurium, r²SCAN's split-off energies were typically 5% under the measured ones (in Carrier and Wei, arXiv:cond-mat/0403409), while its gaps are usually too narrow, and its spin splittings have had only one test against measurement (Sakano et al., arXiv:1205.3005)."}, "notes": ["The bands, and so the gap, were made self-consistent with spin–orbit coupling, with no atom moved.", "The crystal has an inversion, which with time reversal keeps every level twofold, so no band's spins are split.", "Coordinates of k are in the reciprocal axes of the conventional cell.", "The remaining notes are on the crystal's structure and ground state.", "The gap in r²SCAN is typically 20 to 30% too narrow, by our tests."], "values": {"r²SCAN_gap_without_the_coupling_eV": 4.75, "r²SCAN_gap_with_the_coupling_eV": 4.75, "valence_top_at": "zone-boundary point k = (1, 0, 0)", "conduction_bottom_at": "Γ", "valence_spin_splitting_meV": 0, "valence_spin_splitting_coefficient_α_eV_Å": 0, "conduction_spin_splitting_meV": 0, "conduction_spin_splitting_coefficient_α_eV_Å": 0}, "structure": {"cell": {"a": 10.188, "b": 9.296, "c": 5.649, "beta": 109.48}, "sites": [["Hf", "4e", 0, 0.107, 0.25], ["Ge", "8f", 0.2012, 0.417, 0.2504], ["O", "8f", 0.1148, 0.0626, 0.6298], ["O", "8f", 0.134, 0.4911, 0.9528], ["O", "8f", 0.1456, 0.2405, 0.2303]], "relaxed_in": "r²SCAN", "starting_structure": "a calculated one from the Alexandria database"}, "ground_state": {"method": "r²SCAN", "program": "dft", "energy_above_hull_meV_per_atom": 63, "magnetic_order": "none"}, "notes_on_the_results": {"notes": ["Without the coupling, neither edge is a threefold level that lies clear of the other bands, so no split-off energy is given."]}, "run_times": {"this_property": ["r²SCAN+SOC single point with band energies (18 atoms, 36 k-points, with a search for the band edges): 3.6 min on 16 vCPUs (AMD EPYC)."]}}